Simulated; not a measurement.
{"material": "amorphous SiO₂/largely crystalline HfO₂ with an oxide layer of 75% Dy and 25% Ba", "family": "dipole layers between amorphous silica and largely crystalline hafnia", "design": {"dopant": "Dy", "codopant": "Ba", "share": 25}, "added_cations_1e14_per_cm2": {"Ba": 1.81, "Dy": 5.44}, "method": "Learned potentials made this structure. NEP89 quenched the two films, and PET-MAD relaxed them, and then, with every mass set to 25 u, melted the middle of the stack at 5000 K, held it at 3200 K for 4.5 ps, cooled it to 1400 K in 9 ps and then to 100 K, and relaxed it. r²SCAN in our DFT code at 500 eV (PAW, Γ point, dipole correction) then relaxed it for up to 12 steps, towards 0.12 eV/Å. Atoms tagged 0 stayed where the potentials put them, and those tagged 2 moved as one body. The undoped stacks' and crystalline oxides' values were calculated beforehand in our DFT code, with the same PAW files. A threshold shift is the vacuum step of a blank, which is the same stack with a layer of HfO₂, less this stack's. The learned potential is poor for open 4f shells, so it melted Y in place of Dy, and only the DFT relaxation tells the two apart. There Dy is trivalent, with its 4f electrons held in the core, so their levels are left out of the gap.", "check_against_measurements": "This method missed its check: for six elements, differences between mean shifts were 0.32 V off, where 0.25 was allowed and predicting no change gives 0.44. That supports a large change's direction, and not its size. The other quantities are unchecked. No measured shift was compared for Ba. Measured with Dy alone, in other stacks: about −0.25 V from a 1 nm cap, of which an unknown share reached the interface (Van Elshocht et al., Journal of Vacuum Science and Technology B 27, 209, 2009).", "limits": "There is no silicon channel, gate metal or fixed charge, and the layer was put at the interface by hand. The potentials have no explicit long-range electrostatics. PET-MAD's energies favour large dipoles more than r²SCAN's do, so it probably exaggerates differences between layers. The slab's free faces can set its gap. The melt's height is fixed by an assumed volume for each oxide, which the added thickness mostly repeats.", "note": "This is one small glass. Its step scatters from glass to glass by 0.6 to 1.2 V, depending on the layer, so only the mean of many is a prediction. A state's shares are as our DFT code divides it among the atoms, and another division would give other shares.", "caution": "Some of these results are doubtful; see the notes after them.", "zero_of_the_shifts": "The blank only adds HfO₂ to HfO₂, which should shift nothing, yet its vacuum step lies 0.26 ± 0.05 V from that of the stack with no layer, for an unknown cause. So the zero of these shifts is unsure by about that much, and those from the blank were mostly more negative than the measured ones.", "threshold_shift_of_all_cells_V": {"mean": -0.667, "standard_error": 0.075, "cells": 128, "mean_from_the_stack_with_no_layer": -0.402}, "r2SCAN": {"vacuum_step_hafnia_less_silica_eV": -1.688, "slab_gap_eV": 3.518, "highest_filled_state_shares": {"O": 0.96, "Si": 0.03, "Hf": 0.0, "Dy": 0.01, "Ba": 0.0}, "lowest_empty_state_shares": {"O": 0.39, "Si": 0.0, "Hf": 0.61, "Dy": 0.0, "Ba": 0.0}, "threshold_shift_V": -0.136, "largest_force_left_eV_per_angstrom": 0.134, "dopants": {"Ba": {"effective_coordination_number": 5.84, "oxygen_bond_angstrom": 2.745, "share_of_its_oxygens_on_Si": 1.0, "share_of_its_oxygens_on_Hf": 0.0}, "Dy": {"effective_coordination_number": 5.27, "oxygen_bond_angstrom": 2.27, "share_of_its_oxygens_on_Si": 0.42, "share_of_its_oxygens_on_Hf": 0.58}}, "Si_O_Si_bridges": 42, "oxygens_on_one_Si": 12, "O_O_bonds": 0}, "structure_from_the_learned_potentials": {"cell_angstrom": [10.5, 10.5, 29.0], "elements": "O Si O O O O O O Si Si O O O Si O O O Si O O Si O O O Si Si O Si Si Si Si O O O O O O Si Si O Si O Si O O O O O Si Si O O O Si O O O Si O O Si O Si O O Si Si O O O O O Hf O O O Hf O O O O O O O O O Hf O Hf O O O O O O O Hf O O O O O Hf O Hf O O O Hf O Hf Hf Hf O O O Hf O Hf Hf O O O Hf Hf O Hf O Hf O O Hf O O O Hf O Hf Hf Hf O Hf O O Dy O O O O Ba O Dy O Dy O O Dy O Dy Dy O O Ba", "tags": "1100001100011111010100011011000110001000100101011100010010010101011010002121112222112222121221221112211112122222121211112112212221221111121221111111111111111111111", "positions_angstrom": [[0.74, 5.837, 11.151], [0.784, 1.165, 9.26], [7.84, 9.416, 5.566], [8.157, 5.403, 7.355], [1.144, 0.239, 5.813], [3.814, 4.537, 5.553], [7.478, 8.712, 9.832], [7.093, 0.88, 9.453], [5.002, 1.686, 6.088], [2.759, 5.348, 6.516], [5.724, 2.92, 5.342], [6.082, 1.871, 12.696], [5.184, 9.886, 10.234], [4.953, 9.121, 11.652], [9.441, 4.521, 12.592], [5.522, 7.652, 11.369], [7.448, 3.324, 8.864], [9.731, 5.491, 11.21], [1.737, 1.59, 7.935], [3.381, 9.318, 11.961], [8.158, 5.497, 5.728], [0.932, 2.723, 5.615], [3.029, 6.828, 5.934], [9.2, 4.881, 9.793], [8.616, 8.229, 10.885], [9.995, 9.21, 8.618], [9.977, 8.537, 10.077], [10.31, 4.17, 14.055], [6.322, 9.556, 6.132], [4.019, 7.942, 6.55], [8.679, 4.283, 8.406], [5.027, 5.548, 9.937], [8.646, 6.728, 11.476], [1.177, 5.092, 6.415], [6.14, 9.698, 7.75], [0.122, 8.522, 5.57], [3.645, 1.317, 11.458], [4.744, 5.787, 8.412], [5.435, 4.437, 5.797], [9.903, 0.354, 8.668], [5.112, 6.101, 11.5], [5.652, 0.36, 5.472], [0.051, 3.935, 6.193], [3.664, 6.114, 12.191], [9.838, 3.474, 7.587], [5.309, 2.726, 10.231], [8.956, 8.503, 7.606], [1.594, 0.151, 10.318], [2.504, 0.202, 11.712], [6.272, 2.236, 9.022], [4.578, 7.365, 7.987], [5.369, 8.294, 5.718], [9.338, 4.465, 5.239], [7.495, 9.144, 13.46], [8.583, 6.984, 5.328], [2.973, 9.179, 6.46], [0.361, 2.393, 10.17], [1.333, 9.26, 6.417], [5.412, 1.902, 7.634], [1.332, 4.655, 14.088], [9.041, 8.372, 5.984], [5.993, 9.598, 12.851], [1.845, 1.586, 6.315], [8.53, 9.211, 12.165], [5.596, 4.886, 7.359], [4.848, 2.379, 11.813], [6.489, 9.878, 9.307], [3.397, 1.702, 5.906], [1.638, 0.562, 13.036], [3.217, 5.222, 8.099], [0.969, 8.95, 7.973], [6.674, 5.241, 5.098], [6.383, 7.784, 23.475], [7.153, 2.415, 15.98], [10.339, 6.045, 23.849], [0.873, 9.901, 19.443], [7.574, 9.402, 17.863], [4.09, 4.022, 17.935], [2.281, 9.542, 23.896], [5.086, 9.533, 23.845], [2.6, 4.286, 22.072], [10.38, 4.297, 21.885], [3.941, 9.432, 20.277], [3.868, 2.669, 20.258], [2.282, 6.036, 23.89], [7.855, 0.787, 22.084], [6.381, 0.785, 23.472], [7.527, 9.538, 23.902], [10.412, 4.079, 19.722], [10.386, 0.788, 21.888], [6.683, 7.52, 18.175], [10.332, 2.549, 23.839], [2.605, 0.786, 22.081], [4.14, 10.107, 14.701], [5.136, 7.778, 21.887], [7.858, 7.791, 22.091], [2.63, 9.443, 18.646], [6.25, 2.417, 19.349], [6.684, 5.937, 20.155], [5.129, 4.283, 21.879], [2.275, 2.541, 23.891], [1.595, 4.538, 18.716], [5.105, 0.912, 19.797], [9.031, 9.513, 20.281], [2.49, 2.649, 18.334], [10.388, 7.802, 21.896], [6.248, 5.272, 12.227], [7.852, 4.292, 22.079], [3.72, 6.036, 22.362], [7.523, 2.538, 23.89], [8.97, 6.041, 22.375], [1.132, 4.29, 23.468], [4.29, 8.664, 16.043], [5.135, 0.78, 21.884], [9.104, 7.832, 18.146], [5.085, 6.029, 23.841], [5.395, 7.726, 19.747], [6.356, 9.789, 19.391], [10.358, 8.001, 19.704], [7.969, 5.981, 18.603], [5.08, 2.536, 23.838], [3.593, 6.78, 15.792], [2.572, 9.587, 16.643], [1.138, 7.791, 23.479], [1.132, 0.79, 23.473], [4.107, 6.061, 19.972], [3.721, 9.537, 22.367], [7.528, 6.034, 23.9], [8.965, 2.542, 22.365], [4.284, 2.31, 15.586], [10.337, 9.549, 23.86], [3.716, 2.537, 22.361], [0.914, 2.212, 19.514], [1.608, 7.558, 18.852], [8.894, 0.571, 17.928], [5.623, 3.591, 16.429], [9.253, 4.321, 18.116], [6.378, 4.286, 23.467], [9.886, 0.809, 19.685], [8.974, 9.542, 22.379], [2.606, 7.789, 22.084], [5.39, 4.229, 19.684], [9.071, 2.575, 20.294], [9.498, 6.05, 20.136], [5.977, 0.872, 14.64], [3.987, 3.52, 12.554], [5.67, 4.906, 15.03], [6.542, 4.704, 17.936], [10.17, 2.56, 14.368], [9.423, 1.347, 12.191], [7.415, 7.712, 14.148], [9.267, 2.718, 16.426], [9.217, 4.733, 15.155], [2.984, 6.094, 17.938], [4.15, 8.072, 18.119], [7.946, 10.417, 14.322], [2.473, 0.972, 15.125], [6.158, 9.594, 16.485], [7.48, 5.604, 13.873], [3.497, 5.092, 14.012], [1.436, 2.141, 16.759], [3.575, 0.834, 18.456], [2.327, 4.139, 10.512]]}, "structure_after_r2SCAN": {"cell_angstrom": [10.5, 10.5, 29.0], "elements": "O Si O O O O O O Si Si O O O Si O O O Si O O Si O O O Si Si O Si Si Si Si O O O O O O Si Si O Si O Si O O O O O Si Si O O O Si O O O Si O O Si O Si O O Si Si O O O O O Hf O O O Hf O O O O O O O O O Hf O Hf O O O O O O O Hf O O O O O Hf O Hf O O O Hf O Hf Hf Hf O O O Hf O Hf Hf O O O Hf Hf O Hf O Hf O O Hf O O O Hf O Hf Hf Hf O Hf O O Dy O O O O Ba O Dy O Dy O O Dy O Dy Dy O O Ba", "tags": "1100001100011111010100011011000110001000100101011100010010010101011010002121112222112222121221221112211112122222121211112112212221221111121221111111111111111111111", "positions_angstrom": [[0.632, 5.966, 11.26], [0.763, 1.178, 9.212], [7.84, 9.416, 5.566], [8.157, 5.403, 7.355], [1.144, 0.239, 5.813], [3.814, 4.537, 5.553], [7.378, 8.753, 9.877], [6.98, 0.903, 9.518], [5.002, 1.686, 6.088], [2.759, 5.348, 6.516], [5.724, 2.92, 5.342], [6.03, 1.917, 12.42], [5.041, 9.852, 10.185], [4.735, 9.124, 11.61], [9.295, 4.398, 12.316], [5.381, 7.672, 11.421], [7.448, 3.324, 8.864], [9.63, 5.58, 11.18], [1.737, 1.59, 7.935], [3.152, 9.3, 11.876], [8.158, 5.497, 5.728], [0.932, 2.723, 5.615], [3.029, 6.828, 5.934], [9.226, 4.987, 9.718], [8.501, 8.327, 10.967], [9.995, 9.21, 8.618], [9.86, 8.664, 10.142], [10.035, 3.99, 13.76], [6.322, 9.556, 6.132], [4.019, 7.942, 6.55], [8.679, 4.283, 8.406], [5.063, 5.57, 9.922], [8.543, 6.798, 11.471], [1.177, 5.092, 6.415], [6.14, 9.698, 7.75], [0.122, 8.522, 5.57], [3.585, 1.262, 11.404], [4.744, 5.787, 8.412], [5.435, 4.437, 5.797], [9.903, 0.354, 8.668], [5.025, 6.099, 11.482], [5.652, 0.36, 5.472], [0.051, 3.935, 6.193], [3.54, 6.063, 12.074], [9.838, 3.474, 7.587], [5.151, 2.801, 10.075], [8.956, 8.503, 7.606], [1.625, 0.122, 10.116], [2.346, 0.229, 11.583], [6.224, 2.272, 8.994], [4.578, 7.365, 7.987], [5.369, 8.294, 5.718], [9.338, 4.465, 5.239], [7.166, 9.211, 13.554], [8.583, 6.984, 5.328], [2.973, 9.179, 6.46], [0.297, 2.399, 10.107], [1.333, 9.26, 6.417], [5.412, 1.902, 7.634], [1.139, 4.12, 13.838], [9.041, 8.372, 5.984], [5.663, 9.646, 12.891], [1.845, 1.586, 6.315], [8.252, 9.284, 12.272], [5.596, 4.886, 7.359], [4.722, 2.411, 11.633], [6.385, 9.888, 9.319], [3.397, 1.702, 5.906], [1.26, 0.719, 12.662], [3.217, 5.222, 8.099], [0.969, 8.95, 7.973], [6.674, 5.241, 5.098], [5.396, 8.322, 22.978], [6.539, 2.688, 15.618], [9.352, 6.583, 23.352], [-0.042, 10.408, 18.997], [6.723, 9.873, 17.353], [3.11, 4.581, 17.476], [1.294, 10.079, 23.399], [4.099, 10.07, 23.348], [1.612, 4.824, 21.575], [9.393, 4.835, 21.388], [2.988, 9.965, 19.766], [2.956, 3.192, 19.781], [1.294, 6.573, 23.393], [6.868, 1.325, 21.587], [5.394, 1.322, 22.975], [6.54, 10.075, 23.404], [9.421, 4.613, 19.214], [9.399, 1.326, 21.391], [5.772, 8.055, 17.733], [9.344, 3.086, 23.342], [1.618, 1.324, 21.584], [3.431, 10.666, 14.292], [4.149, 8.316, 21.39], [6.871, 8.329, 21.594], [1.676, 9.938, 18.097], [5.095, 2.877, 18.399], [5.701, 6.545, 19.759], [4.142, 4.821, 21.382], [1.288, 3.078, 23.394], [0.611, 5.064, 18.228], [4.133, 1.388, 19.261], [8.075, 10.026, 19.791], [1.569, 3.2, 17.94], [9.401, 8.34, 21.399], [6.175, 5.286, 12.209], [6.865, 4.83, 21.582], [2.732, 6.573, 21.865], [6.535, 3.075, 23.393], [7.983, 6.579, 21.878], [0.145, 4.827, 22.971], [3.371, 9.126, 15.527], [4.148, 1.318, 21.387], [8.205, 8.333, 17.664], [4.097, 6.566, 23.344], [4.454, 8.3, 19.248], [5.431, 10.327, 18.872], [9.441, 8.532, 19.216], [7.018, 6.52, 18.206], [4.093, 3.074, 23.34], [2.797, 7.18, 15.313], [1.672, 10.073, 16.104], [0.15, 8.329, 22.982], [0.145, 1.328, 22.976], [3.133, 6.579, 19.462], [2.734, 10.074, 21.87], [6.54, 6.572, 23.402], [7.978, 3.079, 21.868], [3.598, 2.824, 15.259], [9.35, 10.087, 23.362], [2.729, 3.075, 21.864], [-0.044, 2.76, 19.088], [0.657, 8.076, 18.32], [8.076, 1.025, 17.484], [5.014, 3.726, 16.339], [8.262, 4.858, 17.647], [5.39, 4.823, 22.97], [8.98, 1.319, 19.261], [7.987, 10.079, 21.882], [1.619, 8.327, 21.586], [4.348, 4.855, 19.211], [8.073, 3.082, 19.798], [8.537, 6.587, 19.686], [5.441, 1.091, 14.365], [3.865, 3.521, 12.406], [5.203, 5.158, 14.966], [5.57, 5.266, 17.636], [9.672, 2.41, 14.052], [8.912, 1.499, 11.727], [7.127, 7.754, 14.194], [8.712, 2.792, 16.05], [9.059, 4.731, 14.851], [2.031, 6.592, 17.379], [3.21, 8.572, 17.614], [7.429, 10.441, 14.555], [1.733, 1.591, 14.637], [5.209, 10.007, 16.085], [7.114, 5.643, 14.007], [3.211, 5.051, 13.904], [0.552, 2.54, 16.416], [2.598, 1.333, 17.983], [2.144, 4.24, 10.449]]}, "notes_on_the_results": {"known_limit": "Where our DFT code holds a lanthanide's 4f shell in the core, it uses pslibrary's PAW files with an added f projector. That projector was set by agreement with VASP, so a repeat in VASP isn't wholly independent. "}, "run_times": ["melt and quench of 2 cells with the learned potential PET-MAD, 64 runs (163 atoms): 2,041 to 4,757 s each on 4 vCPUs (AMD EPYC, Intel Xeon).", "r²SCAN relaxation in our DFT code, 128 runs (163 atoms): 119 to 1,450 s each on 16 vCPUs (AMD EPYC, Intel Xeon).", "HSE06 single point in our DFT code, 4 runs (163 atoms): 458 to 1,595 s each on 16 vCPUs (AMD EPYC, Intel Xeon)."]}